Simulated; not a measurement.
{"material": "amorphous B₃₉Al₃₄Si₂₇ oxide", "family": "silicate glasses and oxynitrides", "design": {"base": "Al", "second": "B", "second_percent": 39, "third": "Si", "third_percent": 27, "fourth": null, "fourth_percent": 0, "nitrogen": 0}, "nominal_atomic_percent": {"Al": 12.9, "B": 14.8, "O": 62.05, "Si": 10.25}, "method": "One cell of this glass, which learned potentials quenched from the melt and DFT then relaxed. One cell's values scatter about the glass's. Springs kept the hot anions from pairing. So fast a quench leaves more disorder than a real glass has, and the composition may really crystallise or unmix. VASP then calculated the cells in r²SCAN+rVV10 at one k-point, without spin. A cell counts as relaxed if no force is over 0.15 eV/Å. A learned potential proposes how the ions follow a strain or a field, and directions in which it slides are pinned. That can leave one cell's modulus a fifth too high. The moduli are Voigt's averages, an upper bound. Neighbours are counted within 1.32 times the cation's usual distance to its three nearest anions, and their means are over the cations. The mean bond length averages each kind of bond's median. The formation energy is from the elements' crystals and molecules, whose runs had their own cutoff and k-meshes, with no correction. The electrons' responses are plain r²SCAN's. The spectrum is of independent electrons on a finer mesh, with the empty bands raised by HSE06's shift. Tauc's line is fitted where α is 30,000 to 200,000 per cm, and no gap is given where it ends well below the cells' lowest transitions. The index is at 633 nm, from ε∞ in a finite field, with that spectrum's dispersion.", "check_against_measurements": {"summary": "Against measurements on dense films and bulk glasses of oxides and oxynitrides, this method's mean error, and its root-mean-square error in a change, were: density 1% low and 5% (45 cases); Young's modulus 18% low and 21% (29 cases); index 1% high and 3% (34 cases); dielectric constant κ 3% low and 37% (76 cases); Tauc gap 13% low and 23% (31 cases, and 1 with no value). Over amorphous materials of all sorts, they were 1% high and 2% for 50 bond lengths, and 1% high and 13% for 53 coordination numbers. No formation energy or thermal conductivity was compared.", "properties": {"density": {"bar": "met", "least_change_taken_as_resolved": "12%"}, "Young's modulus": {"bar": "missed, with an error in a change of 21% (23% among films), against a bar of 11% and 64% for predicting no change", "least_change_taken_as_resolved": "26%"}, "refractive index": {"bar": "missed, with an error in a change of 4.1% among films, against a bar of 3.5% and 19% for predicting no change", "least_change_taken_as_resolved": "7%"}, "dielectric constant κ": {"bar": "missed, with an error in a change of 37% (45% among films), against a bar of 15% and 90% for predicting no change", "least_change_taken_as_resolved": "57%"}, "Tauc gap": {"bar": "missed, with an error in a change of 23%, against a bar of 9% and 39% for predicting no change", "least_change_taken_as_resolved": "26%"}, "mean bond length": {"bar": "missed, with an error in a change of 2.7% among films, against a bar of 2% and 22% for predicting no change", "least_change_taken_as_resolved": "4%"}, "mean coordination number": {"bar": "missed, with an error in a change of 13% (15% among films), against a bar of 10% and 69% for predicting no change", "least_change_taken_as_resolved": "17%"}}}, "atoms_in_the_cell": {"Al": 13, "B": 15, "O": 62, "Si": 10}, "density_g_per_cm3": 2.19, "youngs_modulus_gpa": 47.542, "mean_coordination": 3.605, "mean_bond_length_angstrom": 1.597, "formation_energy_ev_per_atom": -2.811, "static_dielectric_constant": 4.211, "refractive_index": 1.496, "tauc_gap_ev": 6.724, "bulk_modulus_gpa": 31.8, "shear_modulus_gpa": 19.004, "electronic_dielectric_constant": 2.212, "hse06_gap_between_levels_at_gamma_ev": 5.725, "failures": [], "structure_from_the_learned_potential": {"cubic_cell_side_angstrom": 11.094, "positions_angstrom": {"Al": [[1.878, 5.088, 2.728], [7.894, 8.877, 4.688], [6.451, 0.144, 9.031], [9.064, 8.633, 0.708], [4.271, 8.622, 1.36], [7.14, 10.068, 2.336], [1.192, 3.225, 9.828], [2.303, 5.163, 8.43], [4.944, 0.733, 0.864], [5.805, 0.46, 4.096], [10.612, 4.813, 4.086], [10.676, 3.739, 7.169], [4.98, 1.412, 6.504]], "B": [[3.337, 10.603, 4.742], [7.94, 4.006, 7.244], [7.44, 2.592, 5.085], [1.145, 10.704, 3.528], [0.388, 9.423, 7.977], [10.016, 7.868, 9.25], [10.137, 9.552, 2.859], [10.216, 8.449, 6.007], [9.27, 5.733, 8.473], [0.725, 7.219, 4.539], [9.162, 5.922, 2.089], [4.067, 4.086, 6.476], [5.876, 8.481, 8.836], [8.148, 2.912, 2.707], [4.091, 5.407, 4.621]], "O": [[3.34, 1.526, 0.909], [2.541, 6.775, 9.026], [3.973, 8.355, 10.783], [6.0, 0.471, 2.336], [5.45, 0.289, 7.634], [9.137, 5.42, 3.344], [1.476, 0.1, 2.308], [0.732, 6.13, 3.681], [8.271, 2.459, 3.999], [7.188, 3.789, 8.347], [10.473, 8.974, 1.703], [3.201, 4.876, 3.762], [6.925, 4.37, 11.019], [0.707, 4.332, 8.433], [6.709, 10.104, 4.219], [8.059, 0.623, 8.601], [1.634, 1.733, 9.176], [4.824, 4.542, 5.406], [5.09, 7.497, 8.604], [8.757, 2.631, 10.123], [3.924, 9.386, 4.595], [6.891, 3.299, 2.312], [8.847, 5.274, 9.654], [9.241, 2.893, 1.892], [9.902, 6.889, 8.244], [10.971, 4.061, 5.542], [11.025, 10.135, 3.747], [1.21, 10.48, 8.205], [0.412, 3.946, 2.701], [8.338, 7.047, 1.735], [6.658, 9.401, 9.083], [3.142, 4.937, 6.985], [9.246, 7.828, 10.317], [5.814, 0.698, 10.529], [10.458, 0.581, 9.764], [9.904, 5.324, 1.114], [1.641, 10.798, 10.855], [4.249, 0.556, 4.992], [4.274, 6.769, 4.757], [3.286, 7.825, 2.538], [8.918, 8.805, 6.061], [7.738, 3.53, 6.011], [1.844, 7.909, 4.781], [3.846, 10.332, 1.356], [4.234, 2.849, 6.964], [7.896, 9.871, 0.821], [8.802, 9.546, 3.278], [6.364, 1.745, 5.221], [2.023, 10.85, 4.581], [10.596, 7.464, 5.081], [4.471, 5.852, 10.569], [2.754, 4.109, 9.921], [7.169, 7.399, 4.096], [5.998, 8.451, 2.0], [0.121, 9.02, 6.72], [0.211, 3.272, 0.134], [2.361, 5.23, 1.099], [6.095, 5.774, 2.108], [9.955, 2.317, 7.808], [10.948, 8.837, 9.087], [4.639, 3.846, 0.999], [9.095, 4.866, 7.347]], "Si": [[3.533, 4.711, 0.158], [10.502, 3.795, 1.381], [6.84, 7.132, 2.572], [0.963, 0.332, 9.511], [6.141, 4.341, 1.326], [7.907, 3.953, 9.841], [3.898, 7.146, 9.77], [2.479, 0.173, 1.052], [3.339, 7.927, 4.137], [9.304, 1.476, 9.046]]}}, "structure_relaxed_by_dft": {"cubic_cell_side_angstrom": 11.062, "positions_angstrom": {"Al": [[1.902, 5.095, 2.66], [7.886, 8.798, 4.696], [6.421, 0.177, 9.101], [8.988, 8.597, 0.694], [4.22, 8.61, 1.376], [7.103, 10.029, 2.368], [1.172, 3.252, 9.725], [2.28, 5.194, 8.335], [4.915, 0.772, 0.951], [5.784, 0.414, 4.167], [10.605, 4.805, 4.028], [10.64, 3.714, 7.084], [4.967, 1.393, 6.57]], "B": [[3.325, 10.544, 4.794], [7.936, 4.027, 7.183], [7.407, 2.555, 5.073], [1.136, 10.612, 3.559], [0.41, 9.387, 7.994], [9.975, 7.856, 9.231], [10.112, 9.442, 2.851], [10.205, 8.366, 6.045], [9.316, 5.713, 8.405], [0.764, 7.153, 4.58], [9.117, 5.906, 2.053], [4.093, 4.075, 6.45], [5.809, 8.55, 8.826], [8.114, 2.878, 2.658], [4.121, 5.35, 4.557]], "O": [[3.311, 1.565, 1.022], [2.48, 6.807, 8.946], [3.91, 8.343, 10.768], [5.959, 0.461, 2.409], [5.374, 0.27, 7.731], [9.119, 5.405, 3.309], [1.435, 0.075, 2.343], [0.77, 6.113, 3.658], [8.181, 2.401, 3.947], [7.185, 3.841, 8.297], [10.424, 8.883, 1.676], [3.229, 4.846, 3.684], [6.948, 4.476, 10.954], [0.699, 4.345, 8.326], [6.704, 10.038, 4.254], [8.015, 0.619, 8.589], [1.64, 1.754, 9.11], [4.842, 4.472, 5.345], [4.988, 7.615, 8.521], [8.682, 2.611, 10.116], [3.932, 9.337, 4.616], [6.875, 3.283, 2.222], [8.943, 5.213, 9.585], [9.237, 2.873, 1.88], [9.922, 6.89, 8.205], [10.941, 3.99, 5.454], [11.016, 9.972, 3.763], [1.244, 10.439, 8.212], [0.433, 3.969, 2.623], [8.271, 7.022, 1.708], [6.62, 9.407, 9.185], [3.162, 4.955, 6.914], [9.146, 7.808, 10.257], [5.791, 0.769, 10.585], [10.436, 0.596, 9.73], [9.848, 5.311, 1.066], [1.649, 10.827, 10.847], [4.231, 0.524, 5.076], [4.324, 6.714, 4.715], [3.235, 7.813, 2.555], [8.903, 8.721, 6.072], [7.739, 3.517, 5.962], [1.89, 7.82, 4.862], [3.822, 10.323, 1.382], [4.271, 2.865, 7.006], [7.86, 9.867, 0.851], [8.778, 9.454, 3.281], [6.355, 1.69, 5.286], [2.015, 10.783, 4.608], [10.604, 7.355, 5.145], [4.461, 5.87, 10.421], [2.722, 4.143, 9.821], [7.139, 7.339, 4.089], [5.945, 8.431, 2.011], [0.135, 8.976, 6.74], [0.197, 3.278, 0.065], [2.391, 5.282, 1.037], [6.033, 5.752, 2.092], [9.899, 2.345, 7.804], [10.912, 8.831, 9.111], [4.638, 3.847, 0.883], [9.099, 4.881, 7.26]], "Si": [[3.532, 4.733, 0.07], [10.468, 3.79, 1.326], [6.787, 7.101, 2.565], [0.977, 0.358, 9.488], [6.125, 4.347, 1.266], [7.91, 3.971, 9.791], [3.835, 7.185, 9.694], [2.451, 0.202, 1.104], [3.356, 7.877, 4.155], [9.26, 1.48, 9.032]]}}, "run_times": ["melt and quench on the learned potential PET-MAD-S 1.6 (with VASP's single points, to correct its pressure), 6 runs (100 to 103 atoms): 5,797 to 6,289 s each on 4 vCPUs (AMD EPYC).", "r²SCAN+rVV10 relaxation in VASP, 6 runs (100 to 103 atoms): 190 to 1,234 s each on 16 vCPUs (AMD EPYC, Intel Xeon).", "r²SCAN response to a field in VASP, 4 runs (100 to 103 atoms): 578 to 1,537 s each on 16 vCPUs (AMD EPYC, Intel Xeon).", "r²SCAN response to a field in VASP (again, by damped steps, as the Born charges had missed their sum rule) (100 atoms): 1,757 s on 16 vCPUs (AMD EPYC).", "r²SCAN+rVV10 force constants in VASP, 4 runs (100 to 103 atoms): 413 to 682 s each on 16 vCPUs (AMD EPYC).", "r²SCAN+rVV10 elastic constants in VASP, 6 runs (100 to 103 atoms): 541 to 1,231 s each on 16 vCPUs (AMD EPYC, Intel Xeon).", "HSE06 levels in VASP, 4 runs (100 to 103 atoms): 74 to 182 s each on 16 vCPUs (AMD EPYC, Intel Xeon).", "r²SCAN optical spectrum in VASP, 4 runs (100 to 103 atoms): 329 to 515 s each on 16 vCPUs (AMD EPYC, Intel Xeon)."]}